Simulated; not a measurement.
{"formula": "Fe9Al15O32", "space_group": "C2", "property": "orbital make-up of the electronic states", "method": {"name": "r²SCAN+U (U = 2.5 eV on Fe), with Löwdin's projections of the states", "program": "our DFT code", "known_error": "In our tests on eleven compounds of Cr to Ni, VASP's U, which acts on other orbitals than our DFT code's, gave the d states 1 to 9 points more of the valence edge, in one made the lowest empty state another band's, and moved the d states' centre up by up to 0.4 eV and the anion's p down by up to 0.6 in the five where those were compared, while another choice of orbitals often changes a share by 10 to 60% of itself."}, "notes": ["Our DFT code projects the states on free atoms' orbitals, made orthogonal by Löwdin's method, and our own script averages over energy, so counts and shares are approximate.", "A shell's centre is the mean energy of the middle 80% of its filled states, over all its element's atoms, and its marks are the means around their 10% and 90% points. Its count includes its share of the bonds, so a formally empty shell has one too.", "What a shell has below the lowest energy that is counted, as in the 2s bands of N, O and F, is left out, so its count can be short.", "Energies are from the valence-band top, and states are counted down to −12 eV. A shell may have gaps between its marks, so its centre is a mean and needn't be a level. Weight in a distant band can pull a mark far out, and the centre too.", "The U lowers the filled states of the shell that it acts on and raises the empty ones, so these figures depend on its size.", "The shares of the highest filled and the lowest empty state are means over any states that are degenerate with them. Those within 0.3 eV can differ, since a flatter band nearby can outweigh that state.", "The rest of the states lies in shells that aren't named, such as most elements' outer s, or in no orbital, as between the atoms. Most metals' empty p shells aren't projected on, so their neighbours' counts and shares take in part of that weight.", "The remaining notes are on the crystal's structure and ground state.", "In our tests on oxides, the gap in r²SCAN with a U missed measured ones by 0.5 eV on average, and was about as often too wide as too narrow.", "r²SCAN+U can choose the wrong magnetic order, or give one to a crystal that really has none.", "With a U, an order of the d orbitals can distort a crystal far more than it really does."], "caution": "The crystal's structure or ground state is in some doubt; see the notes after the results.", "structure": {"cell": {"a": 10.041, "b": 5.774, "c": 19.167, "beta": 100.48}, "sites": [["Fe", "2a", 0, 0, 0], ["Fe", "4c", 0.0305, 0.5056, 0.095], ["Fe", "4c", 0.0337, 0.0064, 0.5928], ["Fe", "4c", 0.212, 0.0122, 0.157], ["Fe", "4c", 0.2229, 0.5134, 0.6563], ["Al", "2b", 0, 0.5054, 0.5], ["Al", "4c", 0.0064, 0.2648, 0.7495], ["Al", "4c", 0.0057, 0.7647, 0.7485], ["Al", "4c", 0.1218, 0.5099, 0.3754], ["Al", "4c", 0.1309, 0.0089, 0.8736], ["Al", "4c", 0.2439, 0.5154, 0.2506], ["Al", "4c", 0.2499, 0.2522, 0.0007], ["Al", "4c", 0.2497, 0.2559, 0.4995], ["O", "4c", 0.0375, 0.0139, 0.1929], ["O", "4c", 0.0474, 0.5144, 0.6906], ["O", "4c", 0.0596, 0.5162, 0.2001], ["O", "4c", 0.0726, 0.0154, 0.6983], ["O", "4c", 0.0736, 0.2876, 0.4415], ["O", "4c", 0.0736, 0.7269, 0.4425], ["O", "4c", 0.0796, 0.2279, 0.9388], ["O", "4c", 0.0808, 0.7805, 0.9367], ["O", "4c", 0.1709, 0.2945, 0.3085], ["O", "4c", 0.1707, 0.7322, 0.3099], ["O", "4c", 0.1823, 0.2309, 0.8084], ["O", "4c", 0.183, 0.7947, 0.807], ["O", "4c", 0.1851, 0.5046, 0.5509], ["O", "4c", 0.1913, 0.0001, 0.0522], ["O", "4c", 0.2028, 0.5032, 0.0579], ["O", "4c", 0.2092, 0.0069, 0.5591]], "relaxed_in": "r²SCAN+U (U = 2.5 eV on Fe)", "starting_structure": "a calculated one from the Materials Project"}, "values": {"filled_shells": {"Fe 3d": {"electrons_per_atom": 6.1, "centre_eV": -3.77, "lower_mark_eV": -7.3, "upper_mark_eV": -0.6}, "Al 3p": {"electrons_per_atom": 0.7, "centre_eV": -5.81, "lower_mark_eV": -7.4, "upper_mark_eV": -3.7}, "O 2p": {"electrons_per_atom": 5.2, "centre_eV": -4.83, "lower_mark_eV": -7.4, "upper_mark_eV": -2.6}}, "shares_within_0.3_eV_of_the_valence_band_top_percent": {"Fe 3d": 88, "O 2p": 10, "the rest": 1}, "shares_within_0.3_eV_of_the_conduction_band_bottom_percent": {"Fe 3d": 92, "O 2p": 6, "the rest": 2}, "shares_of_the_highest_filled_state_percent": {"Fe 3d": 87, "O 2p": 12, "the rest": 1}, "shares_of_the_lowest_empty_state_percent": {"Fe 3d": 92, "O 2p": 5, "the rest": 2}}, "ground_state": {"method": "r²SCAN+U", "program": "our DFT code", "energy_above_hull_meV_per_atom": 5, "magnetic_order": "antiferromagnetic"}, "notes_on_the_results": {"notes": ["The remaining notes are on the crystal's structure and ground state.", "The crystal's relaxation began in space group C2/m with 56 atoms in the primitive cell, and didn't keep that symmetry.", "The electrons with a U may settle in several states, and this is the lowest that a search found in this cell."]}, "run_times": {"this_property": ["Our DFT code, r²SCAN+U single point with density of states (112 atoms, 75 k-points, 600-point k-mesh for the density of states, spin-polarised): 1.7 h on 32 vCPUs (Intel Xeon)."]}}